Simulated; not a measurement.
{"series": "Loss of SiH3 from M(SiH3)3 as a radical, in the gas", "what_changes": "the central atom, M", "about": "These values are gathered from the members' own records, and the series may have further members that aren't given here. A pair of members is compared in the methods that have both. The methods disagree on it if two put it in opposite orders, each by more than any stated margin, and it's otherwise too close to tell if one is within that margin. Signs are counted likewise. A percentage is null where the mean size is within the margin. Agreement between methods doesn't show that they're right.", "quantities": [{"quantity": "the reaction's enthalpy at 298 K, in kJ/mol", "methods_and_checks": [{"for": ["Sc(SiH3)3", "Y(SiH3)3", "La(SiH3)3"], "about": "Single points, in Gaussian bases, on PBE0-D3(BJ) structures, with shared vibrational and spin–orbit terms. CCSD(T) is in a triple-zeta basis, with MP2's correction to quadruple zeta. A member may never have been made. The check that follows covers only the members that are marked as within it. On 30 measured transition metals' bond enthalpies (nearly all to F, Cl or methyl, and none of them to Zr or Hf), ωB97M-V is off by a mean of 18 kJ/mol (4.8%), and passes the marks that were set beforehand."}, {"for": ["B(SiH3)3", "Al(SiH3)3", "Ga(SiH3)3", "In(SiH3)3", "P(SiH3)3", "As(SiH3)3", "Sb(SiH3)3", "Bi(SiH3)3"], "about": "Single points, in Gaussian bases, on PBE0-D3(BJ) structures, with shared vibrational and spin–orbit terms. CCSD(T) is in a triple-zeta basis, with MP2's correction to quadruple zeta. A member may never have been made. The check that follows covers only the members that are marked as within it. On 36 measured main-group bond enthalpies (nearly all to H, halogens or alkyls, and none of them to Ga or In), ωB97M-V is off by a mean of 10 kJ/mol (3.1%), and passes the marks that were set beforehand."}], "members": [{"member": "Sc(SiH3)3", "note": "ωB97M-V's reaction energy is 27 kJ/mol below CCSD(T)'s 239 (both electronic), so the main value is unsure. The DFT code warned of Sc(SiH3)2 in CCSD(T) (excited root, other roots, reference not lowest), so that method's value is less sure.", "ωB97M-V": 206.0, "PBE0-D3(BJ)": 208.9, "r²SCAN-D4": 203.9, "ωB97M(2)": 210.1, "CCSD(T)": 232.8}, {"member": "Y(SiH3)3", "ωB97M-V": 239.7, "PBE0-D3(BJ)": 229.0, "r²SCAN-D4": 219.4, "ωB97M(2)": 232.4, "CCSD(T)": 242.6}, {"member": "La(SiH3)3", "ωB97M-V": 225.2, "PBE0-D3(BJ)": 219.9, "r²SCAN-D4": 208.3, "ωB97M(2)": 221.7, "CCSD(T)": 225.8}, {"member": "B(SiH3)3", "ωB97M-V": 343.9, "PBE0-D3(BJ)": 332.9, "r²SCAN-D4": 318.0, "ωB97M(2)": 343.4, "CCSD(T)": 337.2}, {"member": "Al(SiH3)3", "ωB97M-V": 283.6, "PBE0-D3(BJ)": 271.3, "r²SCAN-D4": 260.1, "ωB97M(2)": 281.7, "CCSD(T)": 280.0}, {"member": "Ga(SiH3)3", "ωB97M-V": 276.4, "PBE0-D3(BJ)": 268.1, "r²SCAN-D4": 258.4, "ωB97M(2)": 279.5, "CCSD(T)": 277.3}, {"member": "In(SiH3)3", "ωB97M-V": 257.9, "PBE0-D3(BJ)": 246.2, "r²SCAN-D4": 233.8, "ωB97M(2)": 256.9, "CCSD(T)": 251.6}, {"member": "P(SiH3)3", "note": "It's within the check.", "ωB97M-V": 314.1, "PBE0-D3(BJ)": 303.6, "r²SCAN-D4": 289.5, "ωB97M(2)": 314.1, "CCSD(T)": 306.5}, {"member": "As(SiH3)3", "note": "It's within the check.", "ωB97M-V": 283.0, "PBE0-D3(BJ)": 279.0, "r²SCAN-D4": 266.0, "ωB97M(2)": 289.0, "CCSD(T)": 283.0}, {"member": "Sb(SiH3)3", "note": "It's within the check.", "ωB97M-V": 250.8, "PBE0-D3(BJ)": 248.6, "r²SCAN-D4": 233.8, "ωB97M(2)": 255.6, "CCSD(T)": 249.5}, {"member": "Bi(SiH3)3", "ωB97M-V": 223.4, "PBE0-D3(BJ)": 221.6, "r²SCAN-D4": 205.9, "ωB97M(2)": 226.9, "CCSD(T)": 221.9}], "agreement": {"margin": 4.0, "all methods": {"on_each_member's_sign": {"agree": 11, "disagree": 0}, "on_each_pair's_order": {"agree": 49, "disagree": 2, "too_close_to_tell": 4}}, "PBE0-D3(BJ) against ωB97M-V": {"on_each_member's_sign": {"agree": 11, "disagree": 0}, "on_each_pair's_order": {"agree": 51, "disagree": 0, "too_close_to_tell": 4}, "mean_difference": -6.81, "mean_absolute_difference_as_percent_of_the_mean_size": 2.8, "mean_absolute_difference_in_changes_between_members_as_percent_of_their_mean_size": 12.0}, "r²SCAN-D4 against ωB97M-V": {"on_each_member's_sign": {"agree": 11, "disagree": 0}, "on_each_pair's_order": {"agree": 50, "disagree": 0, "too_close_to_tell": 5}, "mean_difference": -18.8, "mean_absolute_difference_as_percent_of_the_mean_size": 7.1, "mean_absolute_difference_in_changes_between_members_as_percent_of_their_mean_size": 14.0}, "ωB97M(2) against ωB97M-V": {"on_each_member's_sign": {"agree": 11, "disagree": 0}, "on_each_pair's_order": {"agree": 51, "disagree": 0, "too_close_to_tell": 4}, "mean_difference": 0.664, "mean_absolute_difference_as_percent_of_the_mean_size": 1.2, "mean_absolute_difference_in_changes_between_members_as_percent_of_their_mean_size": 9.7}, "CCSD(T) against ωB97M-V": {"on_each_member's_sign": {"agree": 11, "disagree": 0}, "on_each_pair's_order": {"agree": 49, "disagree": 2, "too_close_to_tell": 4}, "mean_difference": 0.382, "mean_absolute_difference_as_percent_of_the_mean_size": 2.0, "mean_absolute_difference_in_changes_between_members_as_percent_of_their_mean_size": 18.1}}}, {"quantity": "the length of the bond that breaks, in Å", "methods_and_checks": ["Relaxed in PBE0-D3(BJ), in the DFT code. On 33 measured gas-phase bond lengths, PBE0-D3(BJ) is off by a mean of 0.009 Å (0.5%), and passes the marks that were set beforehand."], "members": [{"member": "Sc(SiH3)3", "PBE0-D3(BJ)": 2.722}, {"member": "Y(SiH3)3", "PBE0-D3(BJ)": 2.883}, {"member": "La(SiH3)3", "PBE0-D3(BJ)": 3.023}, {"member": "B(SiH3)3", "PBE0-D3(BJ)": 1.999}, {"member": "Al(SiH3)3", "PBE0-D3(BJ)": 2.458}, {"member": "Ga(SiH3)3", "PBE0-D3(BJ)": 2.408}, {"member": "In(SiH3)3", "PBE0-D3(BJ)": 2.586}, {"member": "P(SiH3)3", "PBE0-D3(BJ)": 2.247}, {"member": "As(SiH3)3", "PBE0-D3(BJ)": 2.356}, {"member": "Sb(SiH3)3", "PBE0-D3(BJ)": 2.566}, {"member": "Bi(SiH3)3", "PBE0-D3(BJ)": 2.65}]}]}